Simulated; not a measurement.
{"formula": "LaCuMg2Se4", "space_group": "Cmcm", "property": "effective masses", "method": {"name": "r²SCAN without spin–orbit coupling or phonons, as the bare bands' conductivity masses, averaged over each edge's carriers at 300 K", "program": "The DFT code and BoltzTraP2 26.3.1", "known_error": "In our tests against HSE06 with spin–orbit coupling, r²SCAN's mean masses were 8% off for the electrons of 12 semiconductors and 13% off for the holes of nine, which were mostly too light."}, "notes": ["A carrier's mass is the harmonic mean over directions.", "The distance to the next band is the least at one k-point, among the states within 0.1 eV of the edge.", "Coordinates of k are in the reciprocal axes of the conventional cell.", "The remaining notes are on the crystal's structure and ground state.", "r²SCAN puts Cu's and Ag's filled d levels too high, so such a compound's gap is typically 0.6 to 1.1 eV too narrow, and can close."], "structure": {"cell": {"a": 4.01, "b": 13.065, "c": 13.51}, "sites": [["La", "4c", 0, 0.1211, 0.25], ["Cu", "4c", 0, 0.8487, 0.25], ["Mg", "8f", 0, 0.3742, 0.0583], ["Se", "4a", 0, 0, 0], ["Se", "4c", 0, 0.4494, 0.25], ["Se", "8f", 0, 0.2722, 0.6137]], "relaxed_in": "r²SCAN", "starting_structure": "a calculated one from the Alexandria database"}, "values": {"electron_mass_mₑ": 0.45, "electron_masses_by_direction_mₑ": {"along b": 0.4, "along a": 0.46, "along c": 0.48}, "electron_density_of_states_mass_mₑ": 0.43, "effective_density_of_conduction_states_at_300_K_per_cm3": 7e+18, "conduction_bottom_at": "zone-boundary point k = (0, 1, 0)", "distance_to_the_next_conduction_band_eV": 0.4, "hole_mass_mₑ": 1.2, "hole_masses_by_direction_mₑ": {"along c": 0.99, "along b": 1.2, "along a": 1.4}, "hole_density_of_states_mass_mₑ": 1.7, "effective_density_of_valence_states_at_300_K_per_cm3": 5.6e+19, "valence_top_at": "Γ", "distance_to_the_next_valence_band_eV": 0.0}, "ground_state": {"method": "r²SCAN", "program": "dft", "energy_above_hull_meV_per_atom": 48, "magnetic_order": "none"}, "run_times": {"this_property": ["r²SCAN single point with band energies, 6 runs (16 atoms, 24 k-points): from 8 s (bands at 40 k-points) to 34 s (bands at 248 k-points) on 16 vCPUs (AMD EPYC), summing to 2.5 min.", "BoltzTraP2, band interpolation and Boltzmann transport (16 atoms, 6 bands, 564 irreducible k-points): 18 s on 4 vCPUs (Intel Xeon).", "Together these used 42 vCPU-minutes."]}}